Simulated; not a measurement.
{"formula": "MnSe2Br", "space_group": "C2/m", "property": "magnetic ground state among collinear orders", "method": {"name": "r²SCAN+rVV10", "program": "dft", "known_error": "On metals of V to Ni other than oxides and halides in our tests, it told rightly whether a magnet has a net moment or is an antiferromagnet in 82 of 96, made strong magnets' net moments 14% too large on average, and gave moments to 13 of 22 that have no magnetic order. Its competing phases and elements may have used any of our builds. Put on one zero, their energies agreed within 0.13 meV per atom in nine of ten, but about one magnetic run in fifty ended in another state."}, "notes": ["The moments are spins alone, and a site's is that within a sphere whose radius is about 0.4 of its atom's shortest bond.", "A label such as Se1 counts that element's sites, in the structure's order.", "The polarisation is averaged over about 0.1 eV.", "Moments that are too large can reverse the polarisation's sign, as they do in iron.", "In our tests, without rVV10, r²SCAN made most magnetic metals' net moments too large, a few by over half. A weak moment can be several times too large, and even a large one may not be real.", "Without a U, r²SCAN+rVV10 can turn an insulating sulfide or selenide with moments into a metal, as r²SCAN did GaV₄S₈ in our tests, though most such metals had no gap in HSE06 either."], "caution": "Some of these results are doubtful; see the notes after them.", "structure": {"cell": {"a": 13.082, "b": 3.604, "c": 9.864, "beta": 126.13}, "sites": [["Mn", "4i", 0.2358, 0, 0.1459], ["Se", "4i", 0.1275, 0, 0.8417], ["Se", "4i", 0.4058, 0, 0.8611], ["Br", "4i", 0.3407, 0, 0.4389]], "relaxed_in": "r²SCAN+rVV10", "starting_structure": "a calculated one from the Open Quantum Materials Database"}, "values": {"magnetic_order": "ferromagnetic", "kind_of_order_is_decided_in_this_method": false, "net_moment_μB_per_formula_unit": 3.01, "magnetisation_T": 0.37, "site_moments_μB": {"Mn": 3.21, "Se1": -0.23, "Se2": -0.1, "Br": 0.03}, "spin_polarisation_at_fermi_level_percent": 73, "list_of_orders": [{"order": "spins opposed in none of the Mn–Mn pairs at 3.60 Å, none at 5.04 Å and all at 6.29 Å", "energy_meV_per_magnetic_atom": 0.0}, {"order": "parallel spins", "energy_meV_per_magnetic_atom": 0}, {"order": "spins opposed in none of the Mn–Mn pairs at 3.60 Å, all at 5.04 Å and all at 6.29 Å", "energy_meV_per_magnetic_atom": 3.6}, {"order": "spins opposed in none of the Mn–Mn pairs at 3.60 Å, all at 5.04 Å and none at 6.29 Å", "energy_meV_per_magnetic_atom": 3.9}]}, "ground_state": {"method": "r²SCAN+rVV10", "program": "dft", "energy_above_hull_meV_per_atom": 97}, "notes_on_the_results": {"notes": ["By their coarse meshes of k-points, the list's energies can be several meV off.", "The crystal's relaxation began in space group P-1 with 8 atoms in the primitive cell, and ended within 0.03 Å of the higher symmetry of space group C2/m.", "The magnetic order is undecided, since the lowest states are too close to rank with confidence. One of them has opposed spins and no net moment, and the values are for another.", "This is the lowest state found from 18 collinear starts. The list's distances and energies, per Mn, are from rougher runs with fewer k-points, on the structure relaxed from parallel spins. The gap depends on the order: in r²SCAN+rVV10 and on the same k-points, another state, with opposed spins and no net moment, has a gap of 0.37 eV. The list leaves out further states, from +29 up.", "The minority spin has a gap of 0.84 eV, with the Fermi level within 0.05 eV of its lower edge."]}}